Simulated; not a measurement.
{"formula": "Hf2AuAl2", "space_group": "C2/m", "property": "relaxed structure and formation energy", "method": {"name": "r²SCAN", "program": "our DFT code", "known_error": "On alloys and other crystals with few anions or none in our tests, it missed measured formation enthalpies by 0.05 eV per atom and volumes by 1.5% on average. Its competing phases and elements may have used any of our builds. Put on one zero, their energies agreed within 0.13 meV per atom in nine of ten, but about one magnetic run in fifty ended in another state."}, "notes": ["A learned potential took the relaxation's first steps, and DFT finished it. No distortion of lower symmetry was looked for, except any that an order of spins or orbitals brings, so the crystal may be unstable against one.", "The values with spin–orbit coupling rest on a further run, with no atom moved. All the others leave it out. In our tests on six compounds, our DFT code and VASP differed by 0.01 eV per atom on average in the coupling's effect on the formation energy.", "The hull is built from a list of measured and predicted phases of these elements, in the same method. Most of those were relaxed by a learned potential and then loosely by DFT, which in a few left the potential's cell as it was.", "In our tests the cohesive energies of 22 transition metals missed by 0.4 eV per atom on average, and a compound carries its elements' errors in proportion.", "The states at the Fermi level are averaged over about 0.1 eV.", "A label such as Hf1 counts that element's sites, in the structure's order.", "The formation energy is relative to hcp Hf, fcc Au and fcc Al."], "values": {"formation_energy_eV_per_atom": -0.514, "energy_above_hull_meV_per_atom": 53, "cohesive_energy_eV_per_atom": 5.18, "band_gap_eV": 0.0, "states_at_fermi_level_per_eV_per_atom": 0.36, "unenhanced_sommerfeld_coefficient_mJ_per_K2_per_mol_of_atoms": 0.84, "density_g_per_cm3": 10.86, "volume_Å3_per_atom": 18.59, "magnetic_order": "none", "formation_energy_with_spin_orbit_eV_per_atom": -0.537, "band_gap_with_spin_orbit_eV": 0.0, "states_at_fermi_level_with_spin_orbit_per_eV_per_atom": 0.37, "dimensions_of_bonding": 3, "is_polar": false, "nearest_neighbours_Å": {"Au–Al": 2.49, "Hf–Al": 2.81}, "neighbours": {"Hf1": "7 Al at 2.81 to 3.36 Å, 4 Au (1 at 2.90, 2 at 3.03 and 1 at 3.35 Å) and 5 Hf at 3.43 to 3.63 Å", "Hf2": "6 Al at 2.83 to 3.07 Å, 2 Au at 3.05 Å and 7 Hf at 3.24 to 3.63 Å", "Au": "4 Al (2 at 2.49, 1 at 2.51 and 1 at 2.62 Å) and 6 Hf at 2.90 to 3.35 Å", "Al1": "3 Au (2 at 2.49 and 1 at 2.62 Å), 1 Al at 2.57 Å and 6 Hf (3 at 3.02, 2 at 3.03 and 1 at 3.36 Å)", "Al2": "1 Au at 2.51 Å, 1 Al at 2.59 Å and 7 Hf at 2.81 to 3.07 Å"}, "shortest_distances_of_other_pairs_Å": {"Au–Au": 3.61}, "lowest_mixture_of_other_formulas": [{"formula": "Hf2AuAl3", "space_group": "R-3m", "share_of_atoms": 0.667, "formation_energy_eV_per_atom": -0.591, "structure_is_from": "the Materials Project"}, {"formula": "HfAu", "space_group": "P4/nmm", "share_of_atoms": 0.178, "formation_energy_eV_per_atom": -0.584, "structure_is_from": "the Materials Project"}, {"formula": "Hf4Al3", "space_group": "P6/mmm", "share_of_atoms": 0.156, "formation_energy_eV_per_atom": -0.446, "structure_is_from": "the Materials Project"}], "energy_above_that_mixture_meV_per_atom": 53}, "structure": {"cell": {"a": 10.151, "b": 4.198, "c": 9.739, "beta": 116.4}, "sites": [["Hf", "4i", 0.0068, 0, 0.1834], ["Hf", "4i", 0.1775, 0, 0.5946], ["Au", "4i", 0.2829, 0, 0.1629], ["Al", "4i", 0.359, 0, 0.9384], ["Al", "4i", 0.4659, 0, 0.6132]], "relaxed_in": "r²SCAN", "before_relaxation": {"source": "a calculated one from the Alexandria database", "space_group": "C2/m", "cell": {"a": 10.201, "b": 4.221, "c": 9.772, "beta": 116.31}, "sites": [["Hf", "4i", 0.0065, 0, 0.1843], ["Hf", "4i", 0.177, 0, 0.5943], ["Au", "4i", 0.2834, 0, 0.163], ["Al", "4i", 0.3602, 0, 0.9378], ["Al", "4i", 0.4642, 0, 0.6122]]}}, "notes_on_the_results": {"notes": ["Another structure of this formula, one from Alexandria in space group P4/mbm, lies 39 meV per atom below the crystal. That structure has a formation energy of −0.553 eV per atom and 18.2 Å³ per atom, and is listed with 10 atoms in its primitive cell. On its own mesh of k-points, that structure's gap is zero in r²SCAN.", "No lower state came from starting with parallel spins."]}, "run_times": {"relaxation_and_ground_state": ["The learned potential PET-MAD, first guess at the structure, which DFT may not use (10 atoms): 11 s on 4 vCPUs (AMD EPYC).", "Our DFT code, r²SCAN single point, 2 runs (10 atoms): 8 s (200 k-points, light settings) and 26 s (64 k-points, spin-polarised) on 4 vCPUs.", "Our DFT code, r²SCAN single point, 3 runs (10 atoms): from 8 s (540 k-points) to 9 s (200 k-points, spin-polarised, light settings) on 16 vCPUs, summing to 25 s.", "Our DFT code, r²SCAN relaxation (10 atoms, 240 k-points, 8 steps): 22 s on 16 vCPUs (Intel Xeon).", "Our DFT code, r²SCAN single point with band energies (10 atoms, 288 k-points, bands at 346 k-points): 26 s on 16 vCPUs (Intel Xeon).", "Our DFT code, r²SCAN single point with density of states (10 atoms, 135 k-points, 1,080-point k-mesh for the density of states): 18 s on 16 vCPUs (Intel Xeon).", "Our DFT code, r²SCAN+SOC single point with density of states (10 atoms, 135 k-points, 1,080-point k-mesh for the density of states): 80 s on 16 vCPUs (Intel Xeon).", "Together these used 49 vCPU-minutes."]}}